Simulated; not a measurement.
{"property": "how strain changes a point defect's energies", "host": "hcp Ru", "formula": "Ru", "defect": "Ni on a site of Ru", "symbol": "Ni_Ru", "method": "Plane-wave PAW DFT, in a supercell of 96 sites with 6×6×6 k-points, Methfessel–Paxton smearing of 0.2 eV and the defect's own symmetry, at 0 K and without vibrations, dispersion or spin–orbit coupling. It started on that site and was rattled and relaxed, and no other site was searched. PBEsol relaxed the atoms to 0.005 eV/Å without strain, and to 0.01 at each strain of the series. r²SCAN and RPBE each moved the atoms again, without strain. Each method has its own lattice and elastic constants, and its cutoff's middle is 390 eV in PBEsol, 570 eV in r²SCAN and 390 eV in RPBE. Each relaxed cell was searched for lower electronic states of that symmetry. A strained one starts from the unstrained structure and magnetic order, so another form may come lower under strain. Dipoles come from the stress less the perfect supercell's, averaged over the defect's own symmetry.", "known_error": "On about 4×4×4 k-points the main method (PBEsol, or RPBE in Fe, Co and Ni) missed 63 measured volumes of solutes and vacancies in elemental metals by just over 25% of their mean size on average, with every clear sign right, which narrowly fails a mark that was set beforehand. It was worst in iron and for both vacancies that were checked, whose contractions came out about twice the measured ones. No compound was checked. The series' departures from straight lines depend on the k-mesh, and are unsure.", "definitions": "Strain and stress are positive in tension. The conventional cell's a lies along x and its b in the plane of x and y, and tensors are listed as xx, yy, zz, yz, xz and xy. The elastic dipole is minus the formation energy's slope in the strain, with the atoms' chemical potentials fixed. The relaxation volume is that energy's slope in the pressure, where 1 Å³ is 6.24 meV/GPa. It's the crystal's change of volume at a fixed number of sites. An atom's listed neighbours are only its nearest, and may leave out bonds that are over about a tenth longer. Under biaxial strain the crystal is a film on the named plane with a free face, and under uniaxial stress a bar along the named direction with free sides, both by linear elasticity.", "notes": ["In this host the slopes under biaxial strain or uniaxial stress may depend on the k-mesh. In three of eight repeats on a finer k-mesh in non-cubic metals, a single defect's slope under biaxial strain or uniaxial stress moved by 12 to 17%, while its volume held."], "host_crystal": {"space_group": "P6_3/mmc", "a_b_c_Å": {"PBEsol": [2.691, 2.691, 4.247], "r²SCAN": [2.704, 2.704, 4.262], "RPBE": [2.734, 2.734, 4.312]}, "volume_per_atom_Å3": {"PBEsol": 13.32, "r²SCAN": 13.49, "RPBE": 13.96}, "bulk_modulus_GPa": {"PBEsol": 347, "r²SCAN": 338, "RPBE": 296}, "elastic_constants_in_PBEsol_GPa": {"C11": 630, "C12": 203, "C13": 189, "C33": 711, "C44": 209, "C66": 214}}, "structure_in_PBEsol": {"point_group_within_0.04_Å": "-6m2", "in_words": "One Ni has 12 Ru at 2.62 to 2.68 Å, and lies on a site of Ru, which in the perfect crystal has 12 neighbours at a mean 2.66 Å.", "nearest_atoms_Å": ["Ni 0.00 0.00 0.00", "Ru 1.33 -0.77 2.12", "Ru 1.33 -0.77 -2.12", "Ru 0.00 1.54 2.12", "Ru -1.33 -0.77 2.12", "Ru 0.00 1.54 -2.12", "Ru -1.33 -0.77 -2.12", "Ru -1.34 2.32 0.00", "Ru -2.68 0.00 0.00", "Ru 1.34 -2.32 0.00", "Ru 2.68 0.00 0.00", "Ru -1.34 -2.32 0.00", "Ru 1.34 2.32 0.00"]}, "Bader_charges_and_volumes_in_PBEsol": "Ni +0.01 e and 10.7 Å³", "elastic_dipole_eV": {"PBEsol": [-5.1, -5.1, -5.2, 0.0, 0.0, 0.0], "r²SCAN": [-5.2, -5.2, -5.2, 0.0, 0.0, 0.0], "RPBE": [-4.1, -4.1, -4.1, 0.0, 0.0, 0.0]}, "relaxation_volume_Å3": {"PBEsol": -2.4, "r²SCAN": -2.4, "RPBE": -2.2}, "slopes_of_the_formation_energy": {"meV_per_%_of_biaxial_strain": {"(0 0 1)": {"PBEsol": 75, "r²SCAN": 75, "RPBE": 61}}, "meV_per_%_of_strain_under_uniaxial_stress": {"[1 0 0]": {"PBEsol": 28, "r²SCAN": 28, "RPBE": 23}}}, "agreement_of_the_methods": "Each of the defect's volumes and slopes has 3 methods. Of the 3 that aren't close to zero, they agree on every sign, and their range is a median 19% of the largest size.", "series_in_PBEsol": {"hydrostatic_pressure": {"volume_change_%": [-1.5, 0.0, 1.5], "pressure_GPa": [5.41, 0.0, -5.01], "defect": {"change_in_formation_energy_meV": [-81, 0, 73], "mean_distance_from_Ni_to_its_12_nearest_Ru_Å": [2.637, 2.651, 2.666]}}, "biaxial_strain_on_(0 0 1)": {"strain_%": [-2.0, -1.0, 0.0, 1.0, 2.0], "stress_GPa": [-16.55, -7.79, 0.0, 6.87, 12.88], "volume_change_per_unit_strain": 1.47, "defect": {"change_in_formation_energy_meV": [-182, -83, 0, 67, 118], "mean_distance_from_Ni_to_its_12_nearest_Ru_Å": [2.624, 2.637, 2.651, 2.665, 2.679]}}, "uniaxial_stress_along_[1 0 0]": {"strain_%": [-1.0, 0.0, 1.0], "stress_GPa": [-5.65, 0.0, 5.15], "volume_change_per_unit_strain": 0.54, "defect": {"change_in_formation_energy_meV": [-32, 0, 24], "mean_distance_from_Ni_to_its_12_nearest_Ru_Å": [2.646, 2.651, 2.656]}}}, "run_times": ["PBEsol relaxation, in the DFT code (96 atoms): 26 s on 32 vCPUs (AMD EPYC).", "PBEsol relaxation and search for lower states of the perfect supercell, in the DFT code (96 atoms): 78 s on 32 vCPUs (AMD EPYC).", "PBEsol relaxation and search for lower states, in the DFT code (96 atoms): 250 s on 32 vCPUs (AMD EPYC).", "PBEsol relaxations and searches for lower states under strain of the perfect supercell, in the DFT code, 3 runs (96 atoms): 152 to 347 s each on 32 vCPUs (AMD EPYC).", "PBEsol relaxations and searches for lower states under strain, in the DFT code, 3 runs (96 atoms): 483 to 1,045 s each on 32 vCPUs (AMD EPYC).", "r²SCAN relaxation and search for lower states of the perfect supercell, in the DFT code (96 atoms): 157 s on 32 vCPUs (AMD EPYC).", "r²SCAN relaxation and search for lower states, in the DFT code (96 atoms): 593 s on 32 vCPUs (AMD EPYC).", "RPBE relaxation and search for lower states of the perfect supercell, in the DFT code (96 atoms): 71 s on 32 vCPUs (AMD EPYC).", "RPBE relaxation and search for lower states, in the DFT code (96 atoms): 365 s on 32 vCPUs (AMD EPYC)."]}